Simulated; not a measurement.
{"formula": "Nb4GaAl", "space_group": "P4/mcc", "property": "relaxed structure and formation energy", "method": {"name": "r²SCAN", "program": "dft", "known_error": "On alloys and other crystals with few anions or none in our tests, it missed measured formation enthalpies by 0.05 eV per atom and volumes by 1.5% on average. Its competing phases and elements may have used any of our builds. Put on one zero, their energies agreed within 0.13 meV per atom in nine of ten, but about one magnetic run in fifty ended in another state."}, "notes": ["A learned potential took the relaxation's first steps, and DFT finished it. No distortion of lower symmetry was looked for, except any that an order of spins or orbitals brings, so the crystal may be unstable against one.", "The hull is built from a list of measured and predicted phases of these elements, in the same method. Most of those were relaxed by a learned potential and then loosely by DFT, which in a few left the potential's cell as it was.", "In our tests the cohesive energies of 22 transition metals missed by 0.4 eV per atom on average, and a compound carries its elements' errors in proportion.", "The states at the Fermi level are averaged over about 0.1 eV.", "The formation energy is relative to bcc Nb, α-Ga and fcc Al.", "Our list of phases has no other structure of this formula, so none was compared."], "structure": {"cell": {"a": 6.305, "c": 5.195}, "sites": [["Nb", "8m", 0.1535, 0.3431, 0], ["Ga", "2a", 0, 0, 0.25], ["Al", "2c", 0.5, 0.5, 0.25]], "relaxed_in": "r²SCAN", "before_relaxation": {"source": "a calculated one from the Alexandria database", "space_group": "P4/mcc", "cell": {"a": 6.338, "c": 5.214}, "sites": [["Nb", "8m", 0.154, 0.3439, 0], ["Ga", "2a", 0, 0, 0.25], ["Al", "2c", 0.5, 0.5, 0.25]]}}, "values": {"formation_energy_eV_per_atom": -0.276, "energy_above_hull_meV_per_atom": 85, "cohesive_energy_eV_per_atom": 5.64, "band_gap_eV": 0.0, "states_at_fermi_level_per_eV_per_atom": 0.59, "unenhanced_sommerfeld_coefficient_mJ_per_K2_per_mol_of_atoms": 1.38, "density_g_per_cm3": 7.53, "volume_Å3_per_atom": 17.21, "magnetic_order": "none", "dimensions_of_bonding": 3, "is_polar": false, "nearest_neighbours_Å": {"Al–Al": 2.6, "Ga–Ga": 2.6, "Nb–Ga": 2.7}, "neighbours": {"Nb": "2 Ga at 2.70 Å, 2 Al at 2.73 Å and 11 Nb (1 at 2.77 and 10 at 3.10 to 3.39 Å)", "Ga": "2 Ga at 2.60 Å and 8 Nb at 2.70 Å", "Al": "2 Al at 2.60 Å and 8 Nb at 2.73 Å"}, "lowest_mixture_of_other_formulas": [{"formula": "Nb2Al", "space_group": "P4_2/mnm", "share_of_atoms": 0.5, "formation_energy_eV_per_atom": -0.349, "structure_is_from": "the Materials Project"}, {"formula": "Nb3Ga2", "space_group": "P4/mbm", "share_of_atoms": 0.417, "formation_energy_eV_per_atom": -0.449, "structure_is_from": "the Materials Project"}, {"formula": "Nb", "share_of_atoms": 0.083}], "energy_above_that_mixture_meV_per_atom": 85}, "notes_on_the_results": {"notes": ["No lower state came from starting with parallel or opposed spins."]}, "run_times": {"relaxation_and_ground_state": ["The learned potential PET-MAD, first guess at the structure, which DFT may not use (12 atoms): 10 s on 4 vCPUs (AMD EPYC).", "r²SCAN single point, 11 runs (12 atoms): from 8 s to 51 s (both of those: 160 k-points, spin-polarised, light settings) on 4 vCPUs, summing to 3.6 min.", "r²SCAN relaxation (12 atoms, 180 k-points, 5 steps): 13 s on 16 vCPUs (Intel Xeon).", "r²SCAN single point with band energies (12 atoms, 250 k-points, bands at 126 k-points): 18 s on 16 vCPUs (Intel Xeon).", "Together these used 23 vCPU-minutes."]}}